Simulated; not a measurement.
{"film": "amorphous Ge₂As₃Se₅", "guest": "Cu", "charge": "+1", "method": "Plane-wave PAW DFT in our DFT code, at Γ, in fixed periodic cells with one added atom of the guest. Many starts were proposed by a learned potential, and r²SCAN found every structure here, with a cutoff of 330 eV, coarse grids and a held total spin. Energies are single points at those structures, with a free spin and the program's search for lower electronic states, in r²SCAN, r²SCAN+rVV10 and PBEsol at 570 eV, and in HSE06 and DD-PBE0 at 510 eV. (The cutoffs are smooth, and the program's warnings quote their upper ends, 10% higher.) Another method may prefer another site, spin or path than r²SCAN's. DD-PBE0 is PBE0 with 1/ε∞ of exact exchange, here 0.14. A full shell with a wide gap was tested for a magnetic state only in r²SCAN. There is no spin–orbit coupling, and no thermal or zero-point term. A cell's highest filled and lowest empty Kohn–Sham levels are given where they lie at the guest, shifted for its images, which can put them outside the gap.", "cells": "The film is modelled by 6 periodic cells, with no surface, which were chosen from 10 for a low energy and a wide gap. First a learned NEP potential quenched them from the melt at a median rate of about 0.5 K/ps under 0.3 GPa, and the learned PET-MAD-S 1.6 annealed those. r²SCAN, in an earlier build of our DFT code, then aged each by keeping whichever of over 100 local disturbances lowered it, and r²SCAN+rVV10 relaxed it to zero stress. This record uses 2 of them.", "check_against_measurements": "This film and charge haven't been checked. In the method's main check, which it missed, singly charged ions' barriers in SiO₂ and As₂Se₃ were about a quarter too low. Six looser comparisons were from 56% too low to 31% too high, and four disputed or doubtful measurements were missed by factors of 2 to 9.", "known_errors": "Cells' barriers scatter by a median 21% of their mean. A missed chain leaves a barrier too high, and a missed site too low. Searched twice as hard from another seed, 11 barriers under 2.8 eV moved by a mean of 7% (37% at worst). Higher ones are usually too high: 11 moved by a mean of 12% (39% at worst), mostly downwards. The RPA, at r²SCAN's structures, differed from 113 full shells' barriers by a mean of 4%, and VASP's r²SCAN from 14 barriers by 1%. In cells four times as large, 9 barriers at charge +1 moved by a mean of 1.4%, and 3 other saddles weren't found again. Real films have rarer and deeper traps, and other defects, than a few small cells do.", "film_alone": {"atoms_in_a_cell": {"As": 30, "Ge": 20, "Se": 50}, "density_g_per_cm3": 4.48, "r²SCAN_permittivity_at_Γ_as_a_median_of_three_cells": {"static": 9.21, "optical": 6.99}, "gap_at_Γ_eV": {"r²SCAN": 1.32, "r²SCAN+rVV10": 1.31, "PBEsol": 1.06, "HSE06": 1.78, "DD-PBE0": 1.85}, "flaws_summed_over_these_cells": {"As with 4 bonds": 1, "Ge with 3 bonds": 2, "Ge with 2 bonds": 2, "Se with 3 bonds": 3, "Se with 1 bonds": 2}}, "definitions": "A cell's barrier is the highest top on the lowest chain of hops found that takes the guest from its lowest site to a site at least 10 Å away, and counts from the lowest site. The search, in r²SCAN, pulled the guest from the low sites in many directions, ran elastic bands between some of them, converged the saddles that mattered, and relaxed to both sides of each. The other methods were run only at the first site and r²SCAN's one or two highest tops, so they can miss their own highest. It's that atom's own barrier, with no field and no other defect. The charge is the whole cell's, and the barrier has no correction for its images. The film's strain energy is that of its atoms as they stand, with the guest taken away, over the untouched film. Its lasting change compares the last site with the first, each emptied and relaxed. Two of the film's atoms count as bonded up to 0.33 Å over their covalent radii's sum, unless both are Si, Ge, B or P and they share two or more N, O or C neighbours. A bond is listed as broken or made only if their distance also changes by over 0.5 Å, and a metal's contacts with metals, Si or Ge aren't listed.", "this_charge's_mean_energy_over_the_stablest_at_mid-gap_eV": {"r²SCAN": 0.0, "HSE06": 0.0}, "mean_barrier_eV": {"r²SCAN": 0.93, "r²SCAN+rVV10": 0.92, "PBEsol": 0.9, "HSE06": 0.88, "DD-PBE0": 0.86}, "methods_spread_percent_of_r²SCAN's": 8, "methods_agree_on_the_cells'_order": true, "rates": {"about": "log₁₀ of the rate a second of such a move, from each method's mean barrier, with an assumed prefactor of 10¹³ a second, no field, and the film and the charge unchanged. An error of 0.2 eV is 1.5 powers of ten at 400 °C.", "100 °C": {"r²SCAN": 0.4, "r²SCAN+rVV10": 0.6, "PBEsol": 0.8, "HSE06": 1.1, "DD-PBE0": 1.4, "r²SCAN's_slowest_and_fastest_cells": [-0.4, 1.3]}, "400 °C": {"r²SCAN": 6.0, "r²SCAN+rVV10": 6.1, "PBEsol": 6.3, "HSE06": 6.4, "DD-PBE0": 6.6, "r²SCAN's_slowest_and_fastest_cells": [5.6, 6.5]}}, "by_cell": {"cell 1": {"search": "91 pulls and 9 bands met 83 sites and 8 converged saddles, in 7,877 force calls, of which the last 3,908 gained little or nothing.", "barrier_eV": {"r²SCAN": 0.99, "r²SCAN+rVV10": 0.98, "PBEsol": 0.94, "HSE06": 0.98, "DD-PBE0": 0.96}, "r²SCAN": {"lowest_site": {"film's_bonds_changed": {"broken": {"As–Se": 1, "Ge–Se": 1}, "made": {"As–Se": 1}}, "neighbours_Å": "As 2.37, Se 2.39, Se 2.39, Se 2.43", "guest's_Bader_charge_e": 0.4, "cell's_moment_μB": 0, "film's_strain_energy_eV": 0.26, "atoms_within_3.6_Å_of_the_guest_xyz": "As -1.16 -1.10 -1.74; Se 0.78 2.09 -0.86; Se 1.46 -1.84 0.45; Se -1.09 -0.09 2.17"}, "highest_top": {"distance_from_the_lowest_site_Å": 4.0, "film's_bonds_changed_since_then": {"broken": {"Ge–Se": 1}, "made": {"Ge–Se": 1}}, "neighbours_Å": "Se 2.35, Se 2.36, Se 2.44, Se 2.88", "guest's_Bader_charge_e": 0.46, "cell's_moment_μB": 0, "film's_strain_energy_eV": 0.61, "atoms_within_3.6_Å_of_the_guest_xyz": "Se 1.85 -0.67 1.28; Se -1.55 -1.78 -0.03; Se 0.64 1.08 -2.09; Se -0.67 1.35 2.45; As -1.42 0.06 -2.85; As -2.54 1.71 -1.37"}, "hops": [{"top_eV": 0.99, "neighbours_at_the_top_Å": "Se 2.35, Se 2.36, Se 2.44, Se 2.88", "next_site_eV": 0.43, "neighbours_there_Å": "Se 2.31, Se 2.33, Ge 2.37, Se 2.39", "guest_moves_Å": 5.6, "film's_largest_move_Å": 1.1, "lesser_sites_passed": 1}, {"top_eV": 0.88, "neighbours_at_the_top_Å": "Ge 2.30, Se 2.40, Se 2.41", "next_site_eV": 0.65, "neighbours_there_Å": "Ge 2.32, Se 2.36, Se 2.41, Se 3.06", "guest_moves_Å": 3.3, "film's_largest_move_Å": 0.6, "lesser_sites_passed": 1}, {"top_eV": 0.76, "neighbours_at_the_top_Å": "Se 2.42, Ge 2.45, Se 2.45, Se 2.89", "next_site_eV": 0.2, "neighbours_there_Å": "Se 2.41, Se 2.44, Se 2.46, Se 2.50", "guest_moves_Å": 2.8, "film's_largest_move_Å": 1.3, "lesser_sites_passed": 1}], "film's_bonds_changed_at_the_end": "none", "lasting_change_in_the_film_eV": 0.0}}, "cell 2": {"search": "80 pulls and 5 bands met 53 sites and 15 converged saddles, in 5,228 force calls, of which the last 3,759 gained little or nothing.", "barrier_eV": {"r²SCAN": 0.87, "r²SCAN+rVV10": 0.86, "PBEsol": 0.86, "HSE06": 0.79, "DD-PBE0": 0.76}, "r²SCAN": {"lowest_site": {"film's_bonds_changed": "none", "neighbours_Å": "As 2.33, Se 2.36, Se 2.40, Se 2.41", "guest's_Bader_charge_e": 0.39, "cell's_moment_μB": 0, "film's_strain_energy_eV": 0.25, "atoms_within_3.6_Å_of_the_guest_xyz": "As -1.05 -0.21 -2.07; Se 0.02 2.30 0.53; Se -1.42 -1.17 1.55; Se 1.61 -1.78 -0.26; Se 2.05 1.70 -1.98; Ge 2.19 1.87 1.82"}, "highest_top": {"distance_from_the_lowest_site_Å": 6.7, "film's_bonds_changed_since_then": "none", "neighbours_Å": "Se 2.42, As 2.44, Se 2.52, As 2.91", "guest's_Bader_charge_e": 0.42, "cell's_moment_μB": 0, "film's_strain_energy_eV": 0.26, "atoms_within_3.6_Å_of_the_guest_xyz": "Se -2.06 0.32 1.23; As 2.25 0.56 -0.76; Se -1.14 0.68 -2.14; As -0.44 -2.86 -0.26; Ge -3.14 0.51 -0.88; Se 1.23 -3.02 1.47"}, "hops": [{"top_eV": 0.84, "neighbours_at_the_top_Å": "Ge 2.39, Se 2.41, Se 2.60, Se 2.60, Se 2.85", "next_site_eV": 0.34, "neighbours_there_Å": "Ge 2.32, Se 2.35, Se 2.36", "guest_moves_Å": 3.4, "film's_largest_move_Å": 0.4}, {"top_eV": 0.79, "neighbours_at_the_top_Å": "Ge 2.29, Se 2.47, Se 2.47, Ge 2.78, Ge 2.90, As 3.03", "next_site_eV": 0.28, "neighbours_there_Å": "As 2.33, Se 2.36, Ge 2.41, Se 2.42", "guest_moves_Å": 3.1, "film's_largest_move_Å": 0.6}, {"top_eV": 0.87, "neighbours_at_the_top_Å": "Se 2.42, As 2.44, Se 2.52, As 2.91", "next_site_eV": 0.63, "neighbours_there_Å": "As 2.48, Se 2.51, Se 2.54, As 2.64", "guest_moves_Å": 3.6, "film's_largest_move_Å": 0.6, "lesser_sites_passed": 1}, {"top_eV": 0.73, "neighbours_at_the_top_Å": "As 2.36, Se 2.42, Se 2.52, As 2.88", "next_site_eV": 0.48, "neighbours_there_Å": "As 2.32, Se 2.44, Se 2.47, Se 2.72, Ge 3.07", "guest_moves_Å": 2.5, "film's_largest_move_Å": 0.3, "lesser_sites_passed": 1}, {"top_eV": 0.81, "neighbours_at_the_top_Å": "Se 2.38, Se 2.38, Se 2.63, As 2.76, Se 3.01", "next_site_eV": 0.6, "neighbours_there_Å": "Se 2.30, Se 2.30, Se 2.36", "guest_moves_Å": 2.7, "film's_largest_move_Å": 0.4}], "film's_bonds_changed_at_the_end": "none", "lasting_change_in_the_film_eV": 0.0}}}, "doubts": ["Some of these results are doubtful; see the notes after them."], "notes_on_the_results": {"doubts": ["At the lowest site in cell 1, the guest binds to or undoes a flaw of the cell's own (Ge with 2 bonds), which may hold some of the charge, and may be rarer in a real film."]}, "run_times": ["further relaxations at one charge, in r²SCAN at the searches' cutoff, in our DFT code, 2 runs (101 atoms): 159 to 174 s each on one H100.", "a stretch of the search for hops, in r²SCAN at the searches' cutoff, in our DFT code, 2 runs (101 atoms): 728 to 1,013 s each on one H100.", "bands that could complete a lower chain, in r²SCAN at the searches' cutoff, in our DFT code (101 atoms): 27 s on one H100.", "single points in r²SCAN, with the search for lower states, in our DFT code, 6 runs (100 to 101 atoms): 279 to 1,792 s each on 8 vCPUs (AMD EPYC, Intel Xeon).", "single points in r²SCAN, then r²SCAN+rVV10, then PBEsol, with the search for lower states, in our DFT code, 6 runs (101 atoms): 429 to 771 s each on 8 vCPUs (AMD EPYC, Intel Xeon).", "single points in HSE06, then DD-PBE0, with the search for lower states, in our DFT code, 6 runs (101 atoms): 48 to 53 s each on one H100.", "relaxations of the film with the guest taken out, in r²SCAN at the searches' cutoff, in our DFT code, 2 runs (100 atoms): 585 to 1,882 s each on 4 vCPUs (AMD EPYC, Intel Xeon)."]}